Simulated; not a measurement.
{"material": "amorphous AlNbO₄ on 4H-SiC", "family": "amorphous insulators on GaN and silicon carbide", "design": {"channel": "4H-SiC", "host": "Nb", "guest": "Al", "share": 0.5, "nitrogen": 0}, "what": "one cell of amorphous AlNbO₄", "formula": "Al18Nb18O72", "method": "Quenched from the melt with the learned potential PET-MAD, which also gave the vibrations, and relaxed with its cell in r²SCAN (our DFT code). The gap with vibrations is from one snapshot, so its difference from the gap at rest is noisy. A gap is at Γ. It passes over one filled level for every 20 anions, and up to as many empty ones that are spread over fewer than ten atoms. The number of empty levels that are passed over is 1 in r²SCAN, 1 in HSE06, and in dielectric-dependent PBE0 1 at rest and 4 in the snapshot. So those four gaps may not all end on the same level. With 1 empty level passed over in each, and the same filled ones, the gaps would be 3.88, 4.97, 6.37 and 5.99 eV. Our DFT code is version 0.2.0, and VASP is version 6.6.1, in our patched build r10. PET-MAD gives forces in two ways, as the gradient of its energy and by a quicker direct prediction, which needn't agree with it. This cell was quenched with the gradient, and the glasses in the method's own check against measurements with the direct forces. The optical permittivity is from r²SCAN in VASP.", "check_against_measurements": {"summary": "Barriers for holes were compared with 18 photoemission values from three groups, mostly of simple oxides on GaN. A change of insulator within one group's values was 0.63 eV off, against 1.03 eV for predicting no change, but among the metal oxides alone it was hardly better than predicting no change. Barriers for electrons failed the same check (1.6 eV off, no better than no change), and oxynitrides, the interface's own dipole and the other properties are unchecked.", "properties": {"barrier for holes": {"bar": "missed, with an error in a change of 0.63 eV, where 0.5 was allowed and predicting no change gives 1.03", "least_change_taken_as_resolved": "0.65 eV"}}, "failed": {"barrier for electrons": "an error in a change of 1.63 eV, against a bar of 0.50 and 1.60 for predicting no change"}}, "known_limit": "Against 12 measured cases on GaN and SiC, ten of this method's conduction edges were within about 0.8 eV, as often high as low. MgO's was about 3 eV too low, and that of an oxide of Al and Ti 1.5 eV too high. So a change in the barrier for electrons between insulators was no better than predicting none.", "caveats": ["By our own rule, a cell is partly crystallised if its cations' strongest Bragg peak is over half a perfect crystal's. Glassy ones have 0.15 to 0.4 of it, and some lie between.", "The hybrid's gaps of these glasses can miss those of real films by about 2 eV either way. Silica's is 9.9 eV against a measured 8.9 (Afanas'ev and Stesmans, 2000), and MgO's barriers on GaN are 2.3 eV for holes and 0.1 for electrons, against a measured 1.2 and 2.8 (Supardan and colleagues, 2019)."], "quench_ps": 13.8, "partly_crystallised": false, "density_g_cm3": 3.321, "optical_permittivity_zz": 3.154, "gap_ev": {"r2scan": 3.884, "hse06": 4.969, "dielectric_dependent_pbe0": 6.373, "dielectric_dependent_pbe0_with_vibrations": 6.173}, "cations": {"Al": {"anions_around": 4.278, "median_bond_angstrom": 1.781}, "Nb": {"anions_around": 4.778, "median_bond_angstrom": 1.877}}, "largest_force_left_ev_angstrom": 0.015, "structure_from_learned_potential": {"lattice_angstrom": [[11.841, 0.0, 0.0], [0.0, 11.841, 0.0], [0.0, 0.0, 11.841]], "sites_fractional": [["Nb", 0.3864, 0.0743, 0.6971], ["Al", 0.6253, 0.1166, 0.5228], ["Nb", 0.3452, 0.537, 0.9376], ["O", 0.0751, 0.5591, 0.1158], ["Al", 0.0722, 0.4564, 0.0047], ["O", 0.6432, 0.8734, 0.523], ["Al", 0.562, 0.875, 0.397], ["O", 0.2834, 0.0001, 0.6101], ["O", 0.6928, 0.6003, 0.9609], ["O", 0.0353, 0.008, 0.1761], ["O", 0.2532, 0.8525, 0.9306], ["Nb", 0.3007, 0.2684, 0.034], ["O", 0.1808, 0.5911, 0.6012], ["O", 0.3381, 0.5825, 0.4124], ["O", 0.1234, 0.8251, 0.7424], ["O", 0.9227, 0.4501, 0.5789], ["O", 0.428, 0.3238, 0.3603], ["O", 0.8091, 0.8437, 0.6774], ["Al", 0.4032, 0.7185, 0.4706], ["Nb", 0.2978, 0.2143, 0.3291], ["Al", 0.1107, 0.8501, 0.8856], ["Al", 0.0979, 0.3191, 0.3882], ["O", 0.338, 0.0897, 0.4096], ["O", 0.1046, 0.4021, 0.7286], ["Nb", 0.0151, 0.1111, 0.8338], ["O", 0.2685, 0.9702, 0.1323], ["O", 0.389, 0.6008, 0.8047], ["Al", 0.3082, 0.5373, 0.5543], ["Nb", 0.9006, 0.0706, 0.2336], ["O", 0.2341, 0.3763, 0.3631], ["O", 0.1903, 0.7494, 0.1729], ["O", 0.6153, 0.7013, 0.1646], ["O", 0.0309, 0.7822, 0.4992], ["O", 0.5227, 0.49, 0.2957], ["O", 0.1597, 0.3269, 0.0284], ["Nb", 0.7138, 0.9997, 0.9879], ["O", 0.96, 0.2464, 0.9029], ["Nb", 0.8694, 0.4888, 0.4352], ["O", 0.7314, 0.3425, 0.9626], ["Nb", 0.8619, 0.2712, 0.0274], ["Nb", 0.5977, 0.3336, 0.3488], ["O", 0.0035, 0.8034, 0.2538], ["O", 0.616, 0.2583, 0.4838], ["O", 0.8844, 0.0553, 0.386], ["O", 0.8693, 0.2168, 0.185], ["Nb", 0.3459, 0.9612, 0.9794], ["Nb", 0.1977, 0.3006, 0.6575], ["O", 0.9859, 0.5014, 0.8896], ["O", 0.9271, 0.6138, 0.3582], ["O", 0.8562, 0.6701, 0.1154], ["O", 0.5542, 0.9178, 0.25], ["Nb", 0.1543, 0.9036, 0.2192], ["O", 0.5523, 0.7146, 0.4043], ["O", 0.8204, 0.8334, 0.4245], ["O", 0.603, 0.0668, 0.0753], ["O", 0.6172, 0.2121, 0.2532], ["O", 0.4174, 0.7206, 0.2349], ["O", 0.9721, 0.3867, 0.368], ["O", 0.3476, 0.2164, 0.1768], ["O", 0.2652, 0.7862, 0.5294], ["O", 0.5711, 0.4807, 0.7832], ["Al", 0.3046, 0.6519, 0.1644], ["O", 0.9953, 0.6488, 0.6982], ["O", 0.8061, 0.4888, 0.7625], ["Al", 0.6265, 0.055, 0.2313], ["Nb", 0.6993, 0.4757, 0.87], ["Al", 0.7761, 0.9704, 0.456], ["O", 0.1233, 0.2673, 0.5274], ["O", 0.7327, 0.4238, 0.369], ["O", 0.6435, 0.034, 0.3927], ["O", 0.3111, 0.5079, 0.1863], ["O", 0.3341, 0.2179, 0.7203], ["O", 0.9481, 0.386, 0.0698], ["Al", 0.3588, 0.4628, 0.3184], ["Nb", 0.9728, 0.5052, 0.7332], ["Al", 0.5064, 0.6017, 0.7144], ["O", 0.909, 0.0516, 0.7425], ["O", 0.428, 0.6227, 0.5915], ["O", 0.8434, 0.0926, 0.9993], ["O", 0.7802, 0.6182, 0.5242], ["O", 0.3085, 0.3991, 0.6006], ["O", 0.0734, 0.9916, 0.9136], ["O", 0.395, 0.3791, 0.9681], ["O", 0.4659, 0.8793, 0.034], ["O", 0.4242, 0.8726, 0.4455], ["O", 0.7233, 0.845, 0.0147], ["Al", 0.2976, 0.943, 0.4722], ["Al", 0.5089, 0.8123, 0.1564], ["Al", 0.7808, 0.9866, 0.7113], ["Nb", 0.7222, 0.7481, 0.5876], ["O", 0.7672, 0.9996, 0.1961], ["O", 0.7496, 0.0561, 0.5815], ["O", 0.517, 0.0846, 0.615], ["O", 0.6194, 0.6933, 0.6938], ["O", 0.1959, 0.521, 0.9318], ["O", 0.6938, 0.0069, 0.8314], ["Al", 0.7248, 0.7048, 0.0625], ["Al", 0.5412, 0.6346, 0.2804], ["O", 0.0368, 0.7719, 0.9881], ["O", 0.3016, 0.13, 0.9656], ["Al", 0.9403, 0.7594, 0.3851], ["O", 0.1412, 0.1954, 0.312], ["Nb", 0.0089, 0.6966, 0.122], ["Nb", 0.1299, 0.7396, 0.6094], ["O", 0.3707, 0.6571, 0.03], ["O", 0.4137, 0.9968, 0.8334], ["O", 0.1265, 0.1664, 0.7445], ["O", 0.1935, 0.927, 0.3632]]}, "structure_after_r2scan": {"lattice_angstrom": [[11.994, 0.306, 0.23], [0.306, 11.377, 0.196], [0.23, 0.196, 12.143]], "sites_fractional": [["Nb", 0.3771, 0.0559, 0.692], ["Al", 0.6128, 0.1083, 0.5215], ["Nb", 0.3498, 0.5437, 0.9159], ["O", 0.0731, 0.5501, 0.1193], ["Al", 0.0724, 0.4682, 0.9955], ["O", 0.624, 0.845, 0.5327], ["Al", 0.568, 0.8714, 0.3978], ["O", 0.2744, 0.0075, 0.5984], ["O", 0.7054, 0.6157, 0.9669], ["O", 0.0388, 0.0116, 0.1763], ["O", 0.2451, 0.8359, 0.9443], ["Nb", 0.2918, 0.2633, 0.0237], ["O", 0.1991, 0.5898, 0.6186], ["O", 0.3462, 0.5784, 0.4225], ["O", 0.1208, 0.8136, 0.7531], ["O", 0.9168, 0.4315, 0.5894], ["O", 0.4227, 0.3292, 0.3485], ["O", 0.8013, 0.8431, 0.6888], ["Al", 0.4137, 0.714, 0.4708], ["Nb", 0.3028, 0.2158, 0.3183], ["Al", 0.1085, 0.8419, 0.8932], ["Al", 0.0951, 0.3045, 0.3952], ["O", 0.3472, 0.0871, 0.3994], ["O", 0.1036, 0.4009, 0.719], ["Nb", 0.9995, 0.1125, 0.8305], ["O", 0.2694, 0.9645, 0.1298], ["O", 0.367, 0.6404, 0.7913], ["Al", 0.3233, 0.5293, 0.5637], ["Nb", 0.9037, 0.0804, 0.2308], ["O", 0.2219, 0.3742, 0.3676], ["O", 0.1925, 0.7446, 0.1679], ["O", 0.6228, 0.7155, 0.161], ["O", 0.047, 0.7861, 0.5014], ["O", 0.552, 0.4858, 0.2762], ["O", 0.1495, 0.3253, 0.0184], ["Nb", 0.7213, 0.013, 0.977], ["O", 0.9504, 0.2666, 0.8835], ["Nb", 0.8656, 0.478, 0.4509], ["O", 0.719, 0.3584, 0.9618], ["Nb", 0.8581, 0.2886, 0.0128], ["Nb", 0.6009, 0.3376, 0.3485], ["O", 0.0108, 0.8003, 0.2676], ["O", 0.5908, 0.2548, 0.4838], ["O", 0.8875, 0.0761, 0.382], ["O", 0.8702, 0.2264, 0.1649], ["Nb", 0.3394, 0.9487, 0.9734], ["Nb", 0.1945, 0.2885, 0.6526], ["O", 0.9991, 0.5212, 0.8769], ["O", 0.9318, 0.6085, 0.3825], ["O", 0.8597, 0.6737, 0.1344], ["O", 0.5559, 0.9272, 0.2522], ["Nb", 0.1594, 0.9017, 0.2221], ["O", 0.5516, 0.7084, 0.3894], ["O", 0.8304, 0.8388, 0.4451], ["O", 0.6176, 0.0748, 0.0776], ["O", 0.6304, 0.2119, 0.2574], ["O", 0.4215, 0.7251, 0.2201], ["O", 0.9657, 0.3697, 0.3784], ["O", 0.3429, 0.2178, 0.1639], ["O", 0.2731, 0.7867, 0.5348], ["O", 0.5382, 0.501, 0.8225], ["Al", 0.3167, 0.6529, 0.1532], ["O", 0.9899, 0.6454, 0.674], ["O", 0.7987, 0.4957, 0.7713], ["Al", 0.6366, 0.0564, 0.2289], ["Nb", 0.6859, 0.4982, 0.8744], ["Al", 0.7911, 0.9851, 0.4533], ["O", 0.1238, 0.2509, 0.5298], ["O", 0.7341, 0.4101, 0.3899], ["O", 0.6496, 0.0203, 0.3983], ["O", 0.312, 0.5112, 0.1984], ["O", 0.326, 0.2034, 0.7286], ["O", 0.9348, 0.4094, 0.0463], ["Al", 0.3354, 0.4634, 0.3293], ["Nb", 0.9658, 0.5039, 0.7313], ["Al", 0.4966, 0.6175, 0.7223], ["O", 0.9015, 0.0553, 0.738], ["O", 0.444, 0.6118, 0.5903], ["O", 0.8491, 0.1024, 0.9806], ["O", 0.7703, 0.6089, 0.5356], ["O", 0.3097, 0.3819, 0.593], ["O", 0.0642, 0.9903, 0.9122], ["O", 0.381, 0.3711, 0.9509], ["O", 0.4714, 0.8875, 0.0308], ["O", 0.4285, 0.8718, 0.4439], ["O", 0.7465, 0.8552, 0.0084], ["Al", 0.2986, 0.9431, 0.4668], ["Al", 0.512, 0.829, 0.1567], ["Al", 0.7763, 0.9931, 0.7102], ["Nb", 0.7205, 0.7439, 0.6055], ["O", 0.78, 0.0002, 0.203], ["O", 0.7425, 0.0558, 0.5781], ["O", 0.5103, 0.0635, 0.614], ["O", 0.622, 0.6853, 0.7186], ["O", 0.2023, 0.5344, 0.937], ["O", 0.6883, 0.0252, 0.8279], ["Al", 0.7383, 0.7139, 0.0682], ["Al", 0.5462, 0.6358, 0.2668], ["O", 0.0313, 0.7702, 0.9997], ["O", 0.3004, 0.1188, 0.9577], ["Al", 0.9513, 0.758, 0.4016], ["O", 0.1498, 0.1885, 0.3113], ["Nb", 0.0108, 0.6964, 0.1355], ["Nb", 0.1379, 0.7409, 0.6158], ["O", 0.3881, 0.6394, 0.0231], ["O", 0.3948, 0.9625, 0.821], ["O", 0.116, 0.1594, 0.7438], ["O", 0.2031, 0.9227, 0.3593]]}, "run_times": ["r²SCAN and HSE06 on the channel's crystal in our DFT code (8 atoms): 8 s on 16 vCPUs (Intel Xeon).", "melt and quench of the insulator on the channel with PET-MAD, 10 runs (282 atoms): 1,141 to 1,993 s each on 16 vCPUs (AMD EPYC).", "r²SCAN relaxation of the stack in our DFT code, 10 runs (378 atoms): 244 to 596 s each on 16 vCPUs (AMD EPYC, Intel Xeon).", "melt, quench and vibrations of the glass with PET-MAD, on its energy's gradient, 6 runs (108 atoms): 4,153 to 4,322 s each on 4 vCPUs (AMD EPYC).", "r²SCAN relaxation of the glass in our DFT code, 6 runs (108 atoms): 162 to 330 s each on 16 vCPUs (AMD EPYC, Intel Xeon).", "levels of the glass in our DFT code, once with HSE06 and twice with dielectric-dependent PBE0, 6 runs (108 atoms): 221 to 320 s each on 16 vCPUs (AMD EPYC, Intel Xeon)."]}